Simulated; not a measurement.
{"formula": "CaSi7N10", "space_group": "Pc", "property": "Bader charges", "method": {"name": "r²SCAN, with Bader's analysis of the density", "program": "our DFT code", "known_error": "In our tests on over 100 crystals, our DFT code's and VASP's mean charges of an element differed by 0.01 e in the median, and by about 0.3 e at most, in perchlorates, where our DFT code's match a calculation with all the electrons."}, "notes": ["Sites are numbered by element in the order of the structure's list, and are given only where an element's atoms differ by 0.05 e or more.", "A Bader charge is not an oxidation state: in a salt it's usually smaller, and in an alloy it also counts how the atoms share the space.", "Our own script averages the atoms' charges, and gives any maximum of the density on a bond between two like atoms of a non-metal or metalloid to those atoms.", "The remaining notes are on the crystal's structure and ground state.", "The gap in r²SCAN is typically 20 to 30% too narrow, by our tests."], "values": {"mean_charges_e": {"Ca": 1.62, "Si": 3.2, "N": -2.4}, "charges_of_unlike_sites_e": {"N1": -2.41, "N2": -2.35, "N3": -2.42, "N4": -2.42, "N5": -2.43, "N6": -2.43, "N7": -2.41, "N8": -2.42, "N9": -2.33, "N10": -2.42}, "mean_basin_volumes_Å3": {"Ca": 15.7, "Si": 3.2, "N": 17.5}}, "structure": {"cell": {"a": 6.811, "b": 6.754, "c": 9.602, "beta": 105.55}, "sites": [["Ca", "2a", -0.0026, 0.0087, -0.0032], ["Si", "2a", 0.0594, 0.3735, 0.3113], ["Si", "2a", 0.246, 0.369, 0.63], ["Si", "2a", 0.3701, 0.0238, 0.2949], ["Si", "2a", 0.4254, 0.371, 0.9337], ["Si", "2a", 0.5564, 0.0251, 0.6047], ["Si", "2a", 0.6133, 0.3791, 0.238], ["Si", "2a", 0.7995, 0.3963, 0.5471], ["N", "2a", 0.0244, 0.3765, 0.4896], ["N", "2a", 0.1563, 0.1502, 0.288], ["N", "2a", 0.2079, 0.4214, 0.7975], ["N", "2a", 0.3408, 0.1339, 0.6449], ["N", "2a", 0.413, 0.4613, 0.098], ["N", "2a", 0.4565, 0.1182, 0.95], ["N", "2a", 0.5868, 0.1298, 0.2555], ["N", "2a", 0.6231, 0.4979, 0.397], ["N", "2a", 0.7522, 0.1641, 0.5928], ["N", "2a", 0.8312, 0.4229, 0.1831]], "relaxed_in": "r²SCAN", "starting_structure": "a calculated one from the Materials Project"}, "ground_state": {"method": "r²SCAN", "program": "our DFT code", "energy_above_hull_meV_per_atom": 54, "magnetic_order": "none"}, "run_times": {"this_property": ["Our DFT code, r²SCAN single point with Bader charges (36 atoms, 90 k-points): 28 s on 16 vCPUs (AMD EPYC)."]}}